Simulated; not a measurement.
{"formula": "La6CO3N2", "space_group": "C2/m", "property": "electric field gradients and quadrupole couplings", "method": {"name": "r²SCAN", "program": "dft", "known_error": "In our tests on 74 crystals, 83 quadrupole couplings of various elements lay typically 10% from the measured ones, and within 25% four times in five, though small ones can be far off."}, "notes": ["The gradients are for atoms at rest. Vzz is the tensor's principal value of largest size. A coupling is the size of eQVzz/h, for the isotope's tabulated quadrupole moment Q (Stone, IAEA, INDC(NDS)-0833, 2021). A site's number counts its element's sites in the structure's order."], "caution": "Some of these results are doubtful; see the notes after them.", "structure": {"cell": {"a": 16.209, "b": 3.732, "c": 7.429, "beta": 103.05}, "sites": [["La", "4i", 0.1658, 0, 0.0855], ["La", "4i", 0.168, 0, 0.5799], ["La", "4i", 0.4991, 0, 0.7505], ["C", "2a", 0, 0, 0], ["O", "2c", 0, 0, 0.5], ["O", "4i", 0.3343, 0, 0.1705], ["N", "4i", 0.3296, 0, 0.6612]], "relaxed_in": "r²SCAN", "starting_structure": "a calculated one from the Alexandria database"}, "values": {"sites": {"La1": {"Vzz_1e21_V_per_m2": -6.21, "asymmetry": 0.14, "isotope": "139La", "quadrupole_coupling_size_MHz": 31.0, "highest_NQR_line_MHz": 6.62}, "La2": {"Vzz_1e21_V_per_m2": 1.92, "asymmetry": 0.12, "isotope": "139La", "quadrupole_coupling_size_MHz": 9.55, "highest_NQR_line_MHz": 2.04}, "La3": {"Vzz_1e21_V_per_m2": 6.27, "asymmetry": 0.6, "isotope": "139La", "quadrupole_coupling_size_MHz": 31.3, "highest_NQR_line_MHz": 6.44}, "C": {"Vzz_1e21_V_per_m2": -0.11, "asymmetry": 0.3}, "O1": {"Vzz_1e21_V_per_m2": 0.63, "asymmetry": 0.74, "isotope": "17O", "quadrupole_coupling_size_MHz": 0.387, "highest_NQR_line_MHz": 0.107}, "O2": {"Vzz_1e21_V_per_m2": -0.5, "asymmetry": 0.2, "isotope": "17O", "quadrupole_coupling_size_MHz": 0.308, "highest_NQR_line_MHz": 0.092}, "N": {"Vzz_1e21_V_per_m2": 0.29, "asymmetry": 1.0, "isotope": "14N", "quadrupole_coupling_size_MHz": 0.144, "highest_NQR_line_MHz": 0.144}}}, "ground_state": {"method": "r²SCAN", "program": "dft", "energy_above_hull_meV_per_atom": 12, "magnetic_order": "none"}, "notes_on_the_results": {"notes": ["By Löwdin's projections, N's p orbital along the axis of Vzz holds 1.38 electrons, and the two across it 1.38 each on average. These counts move charge from anions to cations, so they compare only between sites with like neighbours, and to about 0.03 electron. In our tests an imbalance of under 0.2 electron followed the gradient poorly.", "At La1, La2, La3, C, O1 and O2, a coarser mesh of k-points may change the gradient by up to a quarter, or by 0.04 × 10²¹ V/m² where it is small.", "Where the asymmetry is near 1, Vzz's sign and axis say little."]}, "run_times": {"this_property": ["r²SCAN single point with electric field gradients, 2 runs (12 atoms): 15 s (450 k-points) and 19 s (972 k-points) on 16 vCPUs (AMD EPYC).", "r²SCAN single point (12 atoms, 450 k-points): 17 s on 16 vCPUs (AMD EPYC).", "Together these used 14 vCPU-minutes."]}}